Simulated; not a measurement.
{"formula": "CH3NH3SnI3", "space_group": "Pm", "property": "effective masses", "method": {"name": "r²SCAN+rVV10 without spin–orbit coupling or phonons, as the bare bands' conductivity masses, averaged over each edge's carriers at 300 K", "program": "The DFT code and BoltzTraP2 26.3.1"}, "notes": ["A carrier's mass is the harmonic mean over directions.", "The distance to the next band is the least at one k-point, among the states within 0.1 eV of the edge.", "Spin–orbit coupling on its heavy atoms can change the masses markedly.", "Coordinates of k are in the reciprocal axes of the conventional cell.", "The remaining notes are on the crystal's structure and ground state.", "Another structure of this formula may hold other molecules, as an isomer does, and then isn't a form of the same compound.", "The ground state's two gaps alone don't show whether spin–orbit coupling has inverted the bands.", "With spin–orbit coupling a gap in r²SCAN+rVV10 is usually too narrow, unless the bands are inverted, so it needn't be nearer the real one than the gap without."], "caution": "Some of these results are doubtful; see the notes after them.", "structure": {"cell": {"a": 6.243, "b": 6.178, "c": 6.251, "beta": 93.44}, "sites": [["N", "1a", 0, 0, 0], ["H", "1a", 0.1607, 0, 1.0434], ["H", "1a", 0.6985, 0, 0.1332], ["H", "2c", 0.9703, 0.1347, 0.9055], ["H", "2c", 0.9039, 0.1447, 0.2841], ["Sn", "1b", 0.4181, 0.5, 0.6261], ["C", "1a", 0.8665, 0, 0.19], ["I", "1a", 0.4337, 0, 0.6406], ["I", "1b", 0.3799, 0.5, 0.152], ["I", "1b", 0.9073, 0.5, 0.6695]], "relaxed_in": "r²SCAN+rVV10", "starting_structure": "a calculated one from the Alexandria database"}, "values": {"electron_mass_mₑ": 0.23, "electron_masses_by_direction_mₑ": {"at 3° from a": 0.12, "along b": 0.31, "at 3° from the normal to the ab plane": 0.58}, "electron_density_of_states_mass_mₑ": 0.59, "effective_density_of_conduction_states_at_300_K_per_cm3": 1.1e+19, "conduction_bottom_at": "near k = (0.51, 0.48, −0.46)", "distance_to_the_next_conduction_band_eV": 0.0, "hole_mass_mₑ": 0.075, "hole_masses_by_direction_mₑ": {"along b": 0.06, "at 6° from [10−1]": 0.072, "at 6° from [101]": 0.11}, "hole_density_of_states_mass_mₑ": 0.07, "effective_density_of_valence_states_at_300_K_per_cm3": 4.6e+17, "valence_top_at": "zone-boundary point k = (0.5, 0.5, −0.5)", "distance_to_the_next_valence_band_eV": 1.79}, "ground_state": {"method": "r²SCAN+rVV10", "program": "dft", "energy_above_hull_meV_per_atom": 41, "magnetic_order": "none"}, "notes_on_the_results": {"notes": ["The remaining notes are on the crystal's structure and ground state.", "The crystal's relaxation moved far from the starting structure.", "The crystal's strongest bonds, judged by their lengths, formed layers before its relaxation, and now form a three-dimensional network.", "Another structure of this formula, one from the Materials Project in space group Pnma, lies 5 meV per atom below the crystal.", "At its size, the gap in r²SCAN+rVV10 is typically 20 to 40% too narrow, by our tests, and can be under half the real one."], "on_the_method": {"known_error": "Spin–orbit coupling takes much of this crystal's gap, so these masses can be far off, which our tests don't cover."}}, "run_times": {"this_property": ["r²SCAN+rVV10 single point with band energies, 6 runs (12 atoms, 96 k-points): from 6 s (bands at 258 k-points) to 25 s (bands at 320 k-points) on 16 vCPUs, summing to 98 s.", "r²SCAN+rVV10 single point with band energies (12 atoms, 96 k-points, bands at 1 k-point): 18 s on 4 vCPUs (Intel Xeon).", "BoltzTraP2, band interpolation and Boltzmann transport (12 atoms, 4 bands, 640 irreducible k-points): 25 s on 4 vCPUs (AMD EPYC).", "Together these used 29 vCPU-minutes."]}}